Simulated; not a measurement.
{"formula": "SrSnV2O8", "space_group": "C2/c", "property": "point defect", "of": {"defect": "O vacancy", "site": ["O", "8f", 0.2254, 0.2254, 0.2083]}, "method": {"name": "r²SCAN supercell at one k-point, searched from several starting structures in PBEsol, corrected for its size, and set against HSE06's band edges", "program": "VASP 6.6.1, with our DFT code for the band edges and the permittivity, our DFT code for the search for higher spins, and pydefect 0.10.1 for the correction", "known_error": "Seven anion vacancies' levels were 0.6 eV from measured ones on average; formation energies were 0.5 eV off for Schottky and Frenkel pairs, nearly all in halides, and a like calculation of neutral oxygen vacancies was 0.8 eV off."}, "notes": ["The remaining notes are on the crystal's structure and ground state.", "In our tests on thirteen oxides of pentavalent V, the gap in r²SCAN was from 13% narrower than the measured one to 30% wider, and more often wider."], "structure": {"cell": {"a": 16.718, "b": 5.669, "c": 8.583, "beta": 118.91}, "sites": [["Sr", "4e", 0, 0.6724, 0.25], ["Sn", "4c", 0.25, 0.25, 0], ["V", "8f", 0.1404, 0.2327, 0.2611], ["O", "8f", 0.0396, 0.2804, 0.087], ["O", "8f", 0.1375, 0.0408, 0.8557], ["O", "8f", 0.1589, 0.4722, 0.4033], ["O", "8f", 0.2254, 0.2254, 0.2083]], "relaxed_in": "r²SCAN", "starting_structure": "a guess, made by putting other elements into another crystal's structure, and relaxing or resizing it with learned potentials"}, "values": {"host_band_gap_eV": 4.86, "stable_charges": null, "transition_levels": [{"charges": "+2/+1", "above_valence_band_eV": 2.71, "below_conduction_band_eV": 2.14}, {"charges": "+1/0", "above_valence_band_eV": 3.24, "below_conduction_band_eV": 1.61}, {"charges": "0/-1", "above_valence_band_eV": 3.87, "below_conduction_band_eV": 0.99}], "formation_energy_with_fermi_level_at_valence_band_top_eV": {"+2": -3.61, "+1": -0.9, "0": 2.35, "-1": 6.21}, "formation_energy_with_fermi_level_in_mid_gap_eV": 1.25, "growth_for_these_energies": {"favours_the_defect": "most", "chemical_potentials_from_elements_at_0_K_eV": {"O": -1.79}, "in_equilibrium_with": ["solid SnO₂ from the Materials Project", "solid Sr₂V₃O₉ from the Materials Project", "solid SrV₄O₁₀ from the Materials Project"]}, "opposite_growth": {"chemical_potentials_from_elements_at_0_K_eV": {"O": -1.1}, "in_equilibrium_with": ["O₂ gas at 1000 K and 1 bar"], "adds_to_formation_energy_eV": 0.69}, "unpaired_electrons": {"+2": 0, "+1": 1, "0": 0, "-1": 1}, "capture_of_a_carrier": {"charge_before": 1, "captures": "hole", "zero_phonon_line_eV": 2.71, "relaxation_energy_eV": 1.1, "mean_phonon_energy_meV": 77, "huang_rhys_factor": 14.3, "classical_barrier_to_nonradiative_capture_eV": 0.59, "emission_peak_if_radiative_eV": 1.61, "emission_width_at_300_K_eV": 0.72}}, "ground_state": {"method": "r²SCAN", "program": "our DFT code", "energy_above_hull_meV_per_atom": 0, "magnetic_order": "none"}, "notes_on_the_results": {"notes": ["Charges from +2 to −2 were calculated, in a supercell of 96 atoms whose images lie 10.3 Å apart. There, at one mean-value k-point, away from Γ, VASP relaxed 15 defect structures with PBEsol, and then, with r²SCAN, the best at each charge that the defect held. A relaxation stops, often at its first step in the second functional, once it is predicted to gain under 4 meV more in the first or 8 meV in the second, and that gain is counted. One that runs out of steps may have up to 50 meV left. The size correction (after Kumagai and Oba) uses a static permittivity of 7.3 to 10.4 by axis. Of three sites it is on the one that is lowest at a charge of +2, by 0.00 and 1.96 eV in PBEsol. Its other charges were started only there, and on another site its levels may differ. Of the four sites that O has, only three were calculated.", "Aligned by the mean electrostatic potential, HSE06's valence-band top lies 0.72 eV below r²SCAN's, and its conduction-band bottom 0.49 eV above r²SCAN's, whose gap is 3.65 eV with the supercell's settings. These values leave out spin–orbit coupling, which hardly changes the ground state's gap. Unless it is said below, a deep level stays put while those edges move, so its depth changes by that edge's shift.", "At a charge of +2, one O atom nearby moves 2.6 Å, into the empty site (so that the vacancy is then on that atom's site), and then has 1 V at 1.66 Å. At a charge of +1, with one unpaired electron and 83% of the atoms' spin on one V, one O atom nearby moves 2.6 Å, into the empty site (so that the vacancy is then on that atom's site), and then has 1 V at 1.67 Å and 1 Sn at 1.99 Å. At a charge of 0, its nearest V (at first 1.69 Å away) moves about 0.2 Å inwards, and its nearest Sn (at first 2.02 Å away) moves about 0.35 Å inwards. At a charge of −1, with one unpaired electron and 83% of the atoms' spin on one V, its nearest V (at first 1.69 Å away) moves about 0.15 Å inwards, and its nearest Sn (at first 2.02 Å away) moves about 0.45 Å inwards.", "Where a closed shell's last filled and first empty orbitals lay close in energy and were at least partly localised, our DFT code relaxed it in r²SCAN both without spin and as a triplet. For the charge of −2, where they lay 0.01 eV apart, the triplet puts an electron into the conduction band, and so isn't counted as a state of the defect; its total energy is 0.55 eV lower than the closed shell's. With the true, wider gap the defect might hold such a triplet, so the spin at −2 is unsure in r²SCAN. No state with opposed spins and no net moment was sought.", "For the charge of −2 the higher spin is passed over only for how its spread carriers are counted. With the true, wider gap the defect might hold them otherwise than in r²SCAN, and that spin might then be the lower. So the energy at a charge of −2 turns on that, and isn't settled. That leaves the list of stable charges unsettled.", "At a charge of +1 the defect can capture a hole from the valence-band top, which frees 2.71 eV. The atoms then move, by 2.4 amu^½ Å in mass-weighted distance, and give 1.10 eV to phonons, so the emission peaks at 1.61 eV. Of that relaxation, 0.31 eV is the correction for the cell's size, mostly for the ions' polarisation beyond it. The motion and its forces are only those within the cell. By the forces that set off that motion, the phonons' mean energy is 77 meV, and so the Huang–Rhys factor is 14. That makes the band 0.69 eV wide at half its height in the cold, and 0.72 eV at 300 K. The two states' parabolas cross 0.59 eV up, which is the classical barrier to capture without light. Any error in HSE06's gap passes into these energies. Stiff modes rule the phonons' mean energy, so the Huang–Rhys factor is a lower bound. The hole is taken from its band's edge, though by this method it first traps itself in this crystal, by 0.51 eV, which would lower the zero-phonon line by as much. In our tests in GaN, this method's emission peaks were 0.15 to 0.9 eV too low.", "These numbers aren't settled, and are only for information. The charges that came out stable are +2, +1, 0 and −1. With the Fermi level at the valence-band top, the formation energy came out at 11.22 eV at a charge of −2.", "O₂ is taken as no richer than at 1000 K and 1 bar, and all else is at 0 K. With the Fermi level less than 1.80 eV above the valence-band top its energy is below zero, so it would form until it had pushed the Fermi level back.", "At a charge of +2 and +1 the vacancy has moved from the site that is named to a neighbouring one, which may be of another kind. Only the nearest neighbours are listed, so longer bonds may be left out. In such a compound of V, HSE06's gap may be too wide as well as too narrow, and the levels' depths err with it. The edges' error also passes into the formation energies of charged states, and of those with a shallow or localised carrier."]}, "run_times": {"this_property": ["Our DFT code, HSE06 single point with band energies (24 atoms, 16 k-points, bands at 2 k-points): 61 s on 16 vCPUs (Intel Xeon).", "Our DFT code, r²SCAN single point with band energies (24 atoms, 60 k-points, bands at 4 k-points): 9 s on 16 vCPUs (Intel Xeon).", "Our DFT code, r²SCAN DFPT Γ-point phonons, permittivity and Born charges with their ground state (24 atoms, 24 k-points, further k-points of its own for the field's response): 54 s on 16 vCPUs (Intel Xeon).", "pydefect, finite-size charge corrections, 18 runs: 2 to 3 s each on 4 vCPUs, summing to 41 s.", "Our DFT code, r²SCAN relaxation of a supercell's atoms, to compare its spins, 2 runs (95 atoms, 1 k-point): 3.1 min (3 steps) and 9.5 min (spin-polarised, 5 steps) on 4 vCPUs (Intel Xeon).", "Its runs, timed or not, include those on the perfect crystal, and any on an element, but not those behind its hull of competing phases."]}}